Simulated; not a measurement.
{"formula": "Nb5Si3", "space_group": "P6_3/mcm", "property": "pair of antisites", "of": {"defect": "Nb and Si on each other's sites", "ends_as": "another defect, in which an exchanged atom lies far from the site that it was given", "charge": 0}, "method": {"name": "r²SCAN supercell, relaxed in a fixed cell", "program": "dft", "known_error": "It wasn't checked against measurement; in our tests larger cells changed it by up to 0.52 eV, and may change it by more where the two atoms aren't neighbours or leave their sites."}, "notes": ["Two nearby atoms of unlike elements, from among Nb and Si, were exchanged in a supercell of 96 atoms that repeats every 10.5 Å, and all atoms were relaxed in the fixed cell.", "An element's sites are numbered in the order in which the structure lists them.", "The remaining notes are on the crystal's structure and ground state.", "A real form can lie above another if it is made at high pressure or temperature. DFT can also misrank two forms, as r²SCAN puts rutile above anatase, and hcp Co above bcc."], "caution": "Some of these results are doubtful; see the notes after them.", "structure": {"cell": {"a": 7.557, "c": 5.25}, "sites": [["Nb", "4d", "1/3", "2/3", 0], ["Nb", "6g", 0.2506, 0, 0.25], ["Si", "6g", 0.607, 0, 0.25]], "relaxed_in": "r²SCAN", "starting_structure": "a calculated one from the Materials Project"}, "values": {"energy_to_exchange_two_nearby_atoms_eV": 3.53}, "ground_state": {"method": "r²SCAN", "program": "dft", "energy_above_hull_meV_per_atom": 107, "magnetic_order": "none"}, "notes_on_the_results": {"notes": ["The cheapest pair that stays exchanged is Nb2–Si (2.60 Å), whose exchange takes 3.53 eV.", "The exchanged Si ends 1.7 Å from the site that it was given, so the energy is that of what the swap turns into, and not of a plain pair of antisites. The distances that shorten by 0.4 Å or more, to under 3.6 Å, are 1 Nb–Nb from 3.24 to 2.82 Å, 4 Nb–Si from 3.26 to 2.50 Å, 1 Nb–Si from 4.61 to 2.76 Å, 1 Nb–Si from 3.96 to 3.05 Å and 1 Nb–Si from 4.03 to 3.52 Å. In all, 1 Si and 1 Nb move by 0.8 to 1.7 Å.", "The final run's finer k-points raised the swap's energy by 0.20 eV, which is included. The swap is set against the supercell relaxed without it, which lies 0.08 eV under the undistorted crystal. One Si lies 7.8 Å away, about as far as the supercell reaches, yet its bond to one Si, which is 5.0 Å from the defect, goes from 3.05 to 2.94 Å. So the distortion may be that of the defect and its copies together, and a lone one's may differ. A learned potential (PET-OMat) gave DFT its first guesses. It also pushed the atoms around this pair to look for other minima, and the lowest that it reached in that way led DFT to the form that counts. Also relaxed: Nb2–Si (2.84 Å), 0.27 eV higher; Nb1–Si (2.67 Å), 0.44 eV higher; Nb2–Si (2.60 Å) from its first guess, 1.02 eV higher. That comparison is only on the relaxation's coarser k-points. Nb2–Si (2.69 Å) doesn't count, since on relaxing one of the two atoms goes back to its own site.", "The remaining notes are on the crystal's structure and ground state.", "The crystal lies 107 meV per atom above another structure of this formula, a measured one (COD 1528784) in space group I4/mcm."]}, "run_times": {"this_property": ["The learned potential PET-OMat, relaxations of a supercell with an antisite pair (96 atoms, 4 defect positions): 79 s on 16 vCPUs (AMD EPYC).", "r²SCAN relaxation in a fixed cell, 6 runs (96 atoms, 12 k-points): from 71 s (7 steps) to 4.0 min (13 steps) on 16 vCPUs (AMD EPYC), summing to 14 min.", "r²SCAN single point, 13 runs: from 11 s (16 atoms, 900 k-points) to 9.2 min (96 atoms, 150 k-points) on 16 vCPUs (AMD EPYC), summing to 43 min.", "r²SCAN single point (16 atoms, 72 k-points): 10 s on 4 vCPUs (AMD EPYC).", "Together these used 16 vCPU-hours.", "Its runs, timed or not, include those on the perfect crystal."]}}